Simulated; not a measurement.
{"formula": "HgGa4P4Se", "space_group": "R3m", "property": "point defect", "of": {"defect": "Yb on Hg's site"}, "method": {"name": "r²SCAN supercell at one k-point, searched from several starting structures in PBEsol, corrected for its size, and set against HSE06's band edges", "program": "VASP 6.6.1, with our DFT code for the band edges and the permittivity, and pydefect 0.10.1 for the correction", "known_error": "Levels of a 4f shell weren't checked against measurement, but in r²SCAN Eu's lay 1.1 and 2.9 eV nearer the valence band, in two crystals, than an empirical model of spectra puts them; formation energies were 0.5 eV off for Schottky and Frenkel pairs, nearly all in halides, and a like calculation of neutral oxygen vacancies was 0.8 eV off."}, "notes": ["Charges from +2 to −2 were calculated, in a supercell of 70 atoms whose images lie 10.3 Å apart. There, at one mean-value k-point, away from Γ, VASP relaxed 15 defect structures with PBEsol, and then, with r²SCAN, the best at each charge that the defect held. A relaxation stops, often at its first step in the second functional, once it is predicted to gain under 4 meV more in the first or 8 meV in the second, and that gain is counted. One that runs out of steps may have up to 50 meV left. The size correction (after Kumagai and Oba) uses a static permittivity of 12.9 to 14.5 by axis.", "The band edges are HSE06's, by our DFT code, 1.6 eV apart. Aligned by the mean electrostatic potential, HSE06's valence-band top lies 0.26 eV below r²SCAN's, and its conduction-band bottom 0.20 eV above r²SCAN's, whose gap is 1.18 eV with the supercell's settings. These values leave out spin–orbit coupling, which narrows the ground state's gap by 0.11 eV. Unless it is said below, a deep level stays put while those edges move, so its depth changes by that edge's shift.", "An electron that might trap itself beside it wasn't sought. Only the nearest neighbours are listed, so longer bonds may be left out.", "The remaining notes are on the crystal's structure and ground state.", "With spin–orbit coupling a gap in r²SCAN is usually too narrow, so it needn't be nearer the real one than the gap without."], "caution": "Some of these results are doubtful; see the notes after them.", "structure": {"cell": {"a": 3.904, "c": 49.27}, "sites": [["Hg", "3a", 0, 0, 0], ["Ga", "3a", 0, 0, 0.1919], ["Ga", "3a", 0, 0, 0.398], ["Ga", "3a", 0, 0, 0.5885], ["Ga", "3a", 0, 0, 0.795], ["P", "3a", 0, 0, 0.0494], ["P", "3a", 0, 0, 0.2399], ["P", "3a", 0, 0, 0.4461], ["P", "3a", 0, 0, 0.843], ["Se", "3a", 0, 0, 0.6374]], "relaxed_in": "r²SCAN", "starting_structure": "a calculated one, made by putting other elements into a structure from the Materials Project or the Crystallography Open Database and relaxing it with the learned potential PET-OMat"}, "values": {"stable_charges": null, "transition_levels": null, "formation_energy_with_fermi_level_at_valence_band_top_eV": null, "formation_energy_with_fermi_level_in_mid_gap_eV": null}, "ground_state": {"method": "r²SCAN", "program": "our DFT code", "energy_above_hull_meV_per_atom": 29, "magnetic_order": "none"}, "notes_on_the_results": {"notes": ["The defect's levels aren't settled, since at a charge of +2, +1 and −2 a run didn't finish or didn't settle.", "The study goes on without counting those runs of the defect, so none of the numbers below is settled. That leaves no calculated state at a charge of +2 and −2, though one there may be stable. It may lie far lower, so any formation energy below may be far too high, and any charge beyond those that were calculated is a guess. As the Fermi level rises through the gap, the defect's charge goes from +1 to 0. (+1/0) lies 1.22 eV above the valence-band top and 0.42 eV below the conduction-band bottom: its hole traps itself on a single Yb (one with 1 P and 3 Se neighbours). That comes from the closed shell's own orbital, counted from the band edge, which avoids the self-interaction that spreads such a carrier. This level moves with that edge, so HSE06's shift is no part of its depth.", "At a charge of 0, it has 3 Se at 2.67 Å and 1 P at 2.74 Å, where Hg had 1 P at 2.43 Å and 3 Se at 2.68 Å. At a charge of +1 the defect has the trapped hole. 100% of its orbital is on one Yb. The Yb's 3 bonds to Se, of 2.67 Å, lengthen by 0.01 Å, and its bond to P, of 2.74 Å, shortens by 0.02 Å. Farther out, two Hg at 3.88 Å move most, by 0.06 Å outwards.", "Formation energy, not settled: 1.04 eV with the Fermi level in mid-gap (0.23 eV at the valence-band top and 1.44 eV at the conduction-band bottom), under the conditions of growth that favour the defect most, with chemical potentials, counted from the elements at 0 K, of −4.09 eV for Yb and 0.00 eV for Hg, in equilibrium with elemental Hg, solid GaP from the Materials Project, solid HgP₂ (structure by analogy), solid HgGa₂Se₄ from the Materials Project and solid Yb₃Se₄ (structure by analogy). These energies put the crystal 29 meV per atom above its competing phases of other formulas, which is within the functional's error, so it is taken as level with them, which narrows the chemical potentials' range or fixes them.", "At a charge of +1 the defect can capture an electron from the conduction-band bottom, which frees 0.42 eV. Its luminescence isn't settled, since its levels aren't, so these numbers are only for information. The atoms then move, by 1.8 amu^½ Å in mass-weighted distance, and give 0.08 eV to phonons, so the emission peaks at 0.33 eV. Of that relaxation, 0.05 eV is the correction for the cell's size, mostly for the ions' polarisation beyond it. The motion and its forces are only those within the cell. They relax too little within the cell for the phonons' energy to be told from noise, but by a classical estimate the band is 0.16 eV wide at half its height at 300 K. As it came, that energy is 24 meV, for a Huang–Rhys factor of 3.5, which is only for information. The two states' parabolas cross 0.33 eV up, which is the classical barrier to capture without light. Any error in HSE06's gap passes into these energies.", "At a charge of +2, +1, 0 and −2 at least one starting structure didn't settle, or rearranged the whole cell, and is left out. Where Yb has a partly filled d or f shell, its levels are less sure, since r²SCAN misplaces such a shell. Spin–orbit coupling is left out, though it is strong in the f shell of Yb. Not every starting structure settled in the search for a distortion that traps a hole at a charge of 0, so a lower state at a charge of +1 may have been missed.", "The remaining notes are on the crystal's structure and ground state.", "Without spin–orbit coupling, a narrow gap in r²SCAN of a compound of Sb, Te, Hg or Tl can be too wide as well as too narrow."]}, "run_times": {"this_property": ["Our DFT code, r²SCAN single point (10 atoms, 49 k-points): 11 s on 4 vCPUs (AMD EPYC).", "Our DFT code, HSE06 single point with band energies (10 atoms, 100 k-points, bands at 2 k-points): 40 min on 16 vCPUs (AMD EPYC).", "Our DFT code, r²SCAN single point with band energies (10 atoms, 121 k-points, bands at 4 k-points): 13 s on 4 vCPUs (AMD EPYC).", "Our DFT code, r²SCAN DFPT Γ-point phonons, permittivity and Born charges with their ground state (10 atoms, 128 k-points, 1,024-point k-mesh for the density and further k-points of its own for the field's response): 2.3 min on 16 vCPUs (AMD EPYC).", "pydefect, finite-size charge corrections, 13 runs: 2 to 6 s each on 4 vCPUs, summing to 38 s.", "Its runs, timed or not, include those on the perfect crystal, and any on an element, but not those behind its hull of competing phases."]}}